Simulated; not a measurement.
{"formula": "LaPS4", "space_group": "P2_1/c", "property": "band gap", "method": {"name": "HSE06, without phonons or spin–orbit coupling, but for the values that name the coupling", "program": "dft", "known_error": "In our tests on 150 semiconductors to which it gave 1 to 4 eV, HSE06 missed the measured gap by 0.3 eV on average, and was up to about 1 eV too narrow in ionic ones."}, "notes": ["HSE06's band edges were sought on its k-mesh, at points where the ground state's bands lie at or near their edges, and where its own levels pointed to a narrower gap. So a place that symmetry doesn't fix is usually taken from those bands, and is only rough.", "Coordinates of k are in the reciprocal axes of the conventional cell."], "caution": "The crystal's structure or ground state is in some doubt; see the notes after the results.", "values": {"band_gap_eV": 3.14, "gap_type": "indirect", "valence_top_at": "near k = (0.43, 0, −0.49)", "conduction_bottom_at": "Γ", "least_direct_gap_eV": 3.21, "least_direct_gap_at": "Γ", "band_gap_with_spin_orbit_eV": 3.14}, "structure": {"cell": {"a": 8.713, "b": 6.448, "c": 13.427, "beta": 124.96}, "sites": [["La", "4e", 0.074, 0.2166, 0.1657], ["P", "4e", 0.212, 0.2377, 0.4657], ["S", "4e", 0.068, 0.751, 0.5951], ["S", "4e", 0.2487, 0.5249, 0.8962], ["S", "4e", 0.2548, 0.0232, 0.8837], ["S", "4e", 0.3857, 0.2484, 0.1473]], "relaxed_in": "r²SCAN+rVV10", "starting_structure": "a guess, made by putting other elements into another crystal's structure, and relaxing or resizing it with learned potentials"}, "ground_state": {"method": "r²SCAN+rVV10", "program": "dft", "energy_above_hull_meV_per_atom": 51, "band_gap_eV": 2.44, "magnetic_order": "none"}, "notes_on_the_results": {"notes": ["Spin–orbit coupling doesn't change the gap in r²SCAN on this structure, and so is taken not to change HSE06's.", "The remaining notes are on the crystal's structure and ground state.", "The crystal lies 51 meV per atom above another structure of this formula, one from the Materials Project in space group I4_1/acd."]}, "run_times": {"this_property": ["HSE06 single point with band energies (24 atoms, 18 k-points, bands at 7 k-points): 42 s on 32 vCPUs (Intel Xeon).", "r²SCAN single point (24 atoms, 18 k-points): 16 s on 4 vCPUs (Intel Xeon).", "r²SCAN single point (24 atoms, 72 k-points): 11 s on 16 vCPUs (AMD EPYC).", "r²SCAN single point with band energies, 3 runs (24 atoms, 18 k-points): from 12 s to 39 s (both of those: bands at 20 k-points) on 16 vCPUs, summing to 73 s.", "r²SCAN+SOC single point with band energies (24 atoms, 18 k-points, with a search for the band edges over many further k-points): 26 s on 16 vCPUs (AMD EPYC).", "Together these used 53 vCPU-minutes.", "Of these, the runs added for a study of the band edges with spin–orbit coupling (methods run: r²SCAN, r²SCAN+SOC) used 30 vCPU-minutes.", "A calculation may also rest on runs that weren't added for it."]}}